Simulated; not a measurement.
{"formula": "Sc3PtGaAl2Ge2", "space_group": "Amm2", "property": "Bader charges", "method": {"name": "r²SCAN, with Bader's analysis of the density", "program": "our DFT code", "known_error": "In our tests on over 100 crystals, our DFT code's and VASP's mean charges of an element differed by 0.01 e in the median, and by about 0.3 e at most, in perchlorates, where our DFT code's match a calculation with all the electrons."}, "notes": ["A Bader charge is not an oxidation state: in a salt it's usually smaller, and in an alloy it also counts how the atoms share the space.", "Our own script averages the atoms' charges, and gives any maximum of the density on a bond between two like atoms of a non-metal or metalloid to those atoms.", "Electrons between the atoms, as in an electride, count as an atom's unless the density has a maximum there.", "The values leave out spin–orbit coupling."], "structure": {"cell": {"a": 4.058, "b": 11.522, "c": 6.719}, "sites": [["Sc", "2a", 0, 0, 0], ["Sc", "4d", 0, 0.2067, 0.3711], ["Pt", "2a", 0, 0, 0.5879], ["Ga", "2b", 0.5, 0, 0.339], ["Al", "4e", 0.5, 0.1191, 0.701], ["Ge", "4e", 0.5, 0.1688, 0.0781]], "relaxed_in": "r²SCAN", "starting_structure": "a calculated one from the Open Quantum Materials Database"}, "values": {"mean_charges_e": {"Sc": 1.51, "Pt": -3.35, "Ga": -0.1, "Al": 1.63, "Ge": -2.17}, "mean_basin_volumes_Å3": {"Sc": 11.6, "Pt": 31.9, "Ga": 17.0, "Al": 8.4, "Ge": 28.2}}, "ground_state": {"method": "r²SCAN", "program": "our DFT code", "energy_above_hull_meV_per_atom": 5, "magnetic_order": "none"}, "run_times": {"this_property": ["Our DFT code, r²SCAN single point with Bader charges (9 atoms, 540 k-points): 53 s on 4 vCPUs (AMD EPYC)."]}}